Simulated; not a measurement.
{"formula": "La2NI3", "space_group": "C2/m", "property": "lattice thermal conductivity", "of": {"temperature_K": 300}, "method": {"name": "the phonons' Boltzmann equation with three-phonon, four-phonon and isotope scattering, and wave-like tunnelling between branches, on forces from r²SCAN+rVV10", "program": "The DFT code, phono3py 4.13 and FourPhonon 1.3, with our own scripts for the force constants", "known_error": "In our test of r²SCAN+rVV10 near 300 K on 14 crystals of layers or chains, and none of molecules, it was typically a factor of 1.4 from the measured value, and mostly too high."}, "notes": ["The crystal is taken as perfectly ordered, and any mixing of its elements on one kind of site, as in a solid solution, would usually lower the conductivity, and greatly if their masses differ widely.", "The conductivity is a mean over directions, for the perfect lattice as it is at 0 K, whether or not that survives to this temperature.", "The force constants were fitted to the forces in 118 randomly displaced supercells, with Born charges found by perturbation theory with r²SCAN.", "Across weak bonds the value is the least sure: in three layered crystals, other random supercells moved it by 11 to 24%, and the ratio of the best direction to the worst by up to 37%.", "The strongest bonds set the cubic forces' share, which says little of a loosely held atom.", "The carriers' medians are weighted by the heat that each mode carries, and that of the free path needn't be the product of the other two. These medians follow whichever modes still carry the heat, so more scattering can raise them.", "The carriers' speed along a direction is only its part that way, and the figures that name no direction are of the mean.", "Branches are counted from the lowest at each wavevector.", "The phonons' mesh has 714 wavevectors, and a listed mode's share of the heat is that of all its equivalent wavevectors together. The modes nearest Γ also stand for the longer waves that the mesh misses, so their shares, and those of the lowest frequencies, depend on the mesh.", "Tunnelling between branches is in the conductivity, and is left out of the shares of the heat and of the medians.", "An element's sites are numbered in the order in which the structure lists them.", "Wavevectors q are in the reciprocal axes of the conventional cell.", "The values leave out spin–orbit coupling.", "The remaining notes are on the crystal's structure and ground state.", "The gap of a halide in r²SCAN+rVV10 is typically 25 to 35% too narrow, by our tests.", "With spin–orbit coupling a gap in r²SCAN+rVV10 is usually too narrow, so it needn't be nearer the real one than the gap without."], "caution": "The crystal's structure or ground state is in some doubt; see the notes after the results.", "structure": {"cell": {"a": 18.654, "b": 4.188, "c": 12.061, "beta": 120.65}, "sites": [["La", "4i", 0.0777, 0, 0.4548], ["La", "4i", 0.37, 0, 0.2221], ["N", "4i", 0.069, 0, 0.646], ["I", "4i", 0.1609, 0, 0.014], ["I", "4i", 0.2708, 0, 0.379], ["I", "4i", 0.4518, 0, 0.7718]], "relaxed_in": "r²SCAN+rVV10", "starting_structure": "a calculated one from the Open Quantum Materials Database"}, "values": {"conductivity_W_per_m_K": 1.6, "conductivity_by_axis_W_per_m_K": {"a": 0.66, "b": 2.8, "c": 0.85}, "principal_conductivities_W_per_m_K": [0.54, 1.4, 2.8], "isotopically_pure_conductivity_W_per_m_K": 1.6, "conductivity_in_100_nm_grains_W_per_m_K": 1.3, "conductivity_by_axis_within_one_100_nm_grain_W_per_m_K": {"a": 0.47, "b": 2.3, "c": 0.66}, "frequency_below_which_heat_is_carried_in_100_nm_grains_cm-1": {"50%": 42, "90%": 138}, "percent_of_heat_by_the_lowest_three_branches_in_100_nm_grains": 61, "lattice_thermal_diffusivity_mm2_per_s": 1.4, "isochoric_heat_capacity_MJ_per_m3_K": 1.16, "heat_carriers": {"median_free_path_nm": 17, "median_speed_km_per_s": 1.5, "median_lifetime_ps": 11, "percent_of_heat_capacity_that_carries_half_the_heat": 2.9}, "heat_carriers_along_the_best_direction": {"median_speed_km_per_s": 1.3, "median_lifetime_ps": 9.0, "percent_of_heat_capacity_that_carries_half_the_heat": 3.0}, "heat_carriers_along_the_worst_direction": {"median_speed_km_per_s": 0.95, "median_lifetime_ps": 22, "percent_of_heat_capacity_that_carries_half_the_heat": 0.32}, "frequency_below_which_heat_is_carried_cm-1": {"50%": 35, "90%": 103}, "percent_of_heat_by_frequency_cm-1": {"0 to 50": 69, "50 to 100": 21, "100 to 150": 3, "150 to 200": 1, "200 to 250": 1, "250 to 300": 2, "over 300": 3}, "percent_of_heat_by_branch": {"1": 23, "2": 26, "3": 20, "4": 4, "5": 4, "6": 3, "7 to 36": 21}, "modes_that_carry_the_most_heat": [{"branch": 3, "at": "q = (0, 0, 1/7)", "equivalent_wavevectors": 2, "frequency_cm-1": 16, "speed_km_per_s": 3.5, "lifetime_ps": 44, "percent_of_heat": 1.7}, {"branch": 2, "at": "q = (0, 1/17, 1/7)", "equivalent_wavevectors": 4, "frequency_cm-1": 14, "speed_km_per_s": 2.0, "lifetime_ps": 55, "percent_of_heat": 1.4}, {"branch": 2, "at": "q = (0, 1/17, 0)", "equivalent_wavevectors": 2, "frequency_cm-1": 8, "speed_km_per_s": 1.7, "lifetime_ps": 140, "percent_of_heat": 1.4}, {"branch": 3, "at": "q = (1/3, 1/17, −1/7)", "equivalent_wavevectors": 4, "frequency_cm-1": 20, "speed_km_per_s": 2.8, "lifetime_ps": 20, "percent_of_heat": 1.1}, {"branch": 2, "at": "q = (1/3, 0, −1/7)", "equivalent_wavevectors": 2, "frequency_cm-1": 9, "speed_km_per_s": 1.5, "lifetime_ps": 95, "percent_of_heat": 1.0}, {"branch": 1, "at": "q = (0, 1/17, 1/7)", "equivalent_wavevectors": 4, "frequency_cm-1": 9, "speed_km_per_s": 1.5, "lifetime_ps": 74, "percent_of_heat": 1.0}, {"branch": 2, "at": "q = (1/3, 1/17, 0)", "equivalent_wavevectors": 4, "frequency_cm-1": 16, "speed_km_per_s": 1.9, "lifetime_ps": 40, "percent_of_heat": 1.0}, {"branch": 3, "at": "q = (1/3, 0, −1/7)", "equivalent_wavevectors": 2, "frequency_cm-1": 12, "speed_km_per_s": 2.0, "lifetime_ps": 50, "percent_of_heat": 0.9}], "heat_capacity_weighted_anharmonic_linewidth_percent_of_frequency": 3.2, "cubic_forces_at_classical_thermal_displacements_percent_of_harmonic": 17, "four_phonon_percent_of_heat_carrying_phonons_scattering": 6, "tunnelling_percent_of_conductivity": 8}, "ground_state": {"method": "r²SCAN+rVV10", "program": "dft", "energy_above_hull_meV_per_atom": 55, "magnetic_order": "none"}, "notes_on_the_results": {"notes": ["The direction of the lowest principal value lies 22° from a.", "The conductivity would be 7% higher without four-phonon scattering, and 3% lower in the relaxation-time approximation.", "Our own correction for the longest sound waves, which phono3py's mesh samples poorly, gives 7% of the conductivity.", "The grains' walls are taken to scatter every phonon. The conductivity in grains includes 0.12 W/(m K) of tunnelling, which was calculated again with the walls' scattering added to the modes' widths. The values by axis within one grain include tunnelling.", "Tunnelling isn't calculated again for the mean values without four-phonon scattering and with one isotope of each element, but is held at 0.12 W/(m K).", "By the fitted force constants, the lowest optical mode at Γ is 44 cm⁻¹, moving the atoms mostly along b, with 73% of its kinetic energy on I (44% on I1 and 22% on I2) and 26% on La (17% on La2); and the lowest mode of the waves that double the cell, at q = (0, 0, 1/2), is 11 cm⁻¹, moving the atoms mostly along b, with 58% of its kinetic energy on I (27% on I2 and 21% on I3) and 40% on La (26% on La1 and 14% on La2). Under 40 cm⁻¹ the fit can be off by tens of cm⁻¹, and can hide a weak instability. A mode can be low because its atoms are heavy, so these shares needn't show which atom is held most loosely.", "A separate calculation of its harmonic spectrum, by frozen waves, found no imaginary mode at its own wavevectors.", "The remaining notes are on the crystal's structure and ground state.", "The crystal lies 55 meV per atom above another structure of this formula, one built by analogy with a form of Gd₂NBr₃, in space group P-1."]}, "run_times": {"this_property": ["Drawing of randomly displaced supercells: 1 s on 4 vCPUs (AMD EPYC).", "r²SCAN+rVV10 single point, 122 runs: from 7 s (36 atoms, 2×2×2 k-mesh) to 95 s (60 atoms, 2×2×2 k-mesh) on 16 vCPUs, summing to 59 min.", "r²SCAN DFPT permittivity and Born charges with their ground state (12 atoms, 40 k-points, further k-points of its own for the field's response): 62 s on 16 vCPUs (Intel Xeon).", "phono3py and FourPhonon, phonon Boltzmann transport with three-phonon scattering and randomly sampled four-phonon processes, after a fit of force constants to given forces (12 atoms, 714 three-phonon q-points): 5.6 min on 16 vCPUs (AMD EPYC).", "Together these used 18 vCPU-hours."]}}